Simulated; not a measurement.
{"formula": "BaCa2AgF8", "space_group": "P-1", "property": "magnetic ordering temperature, exchange couplings and magnons", "method": {"name": "r²SCAN fit to collinear orders' energies, with a classical Monte Carlo", "program": "The DFT code and UppASD 6.0.2", "known_error": "Our tests had too few crystals with such spins to give its error."}, "notes": ["These values belong to the calculated collinear order, which may well not be the real one, and another order would have others.", "The couplings are from the energies of collinear orders, with the relaxed crystal held. 14 runs were made, in cells of up to 24 atoms. The k-meshes have 24 to 36 points.", "The model leaves out anisotropy, which can hold a collinear order against a small gain.", "The Curie–Weiss temperature is much rougher than an ordering temperature, and can have the wrong sign where couplings compete.", "A coupling's neighbours are the number of such pairs that an atom of its first site has, on average.", "With the same couplings, quantum spins S would have mean-field and Curie–Weiss temperatures (S + 1)/S times as large as these classical ones.", "The remaining notes are on the crystal's structure and ground state.", "r²SCAN can choose the wrong magnetic order, or give one to a crystal that really has none."], "caution": "Some of these results are doubtful; see the notes after them.", "values": {"curie_temperature_K": null, "mean_field_temperature_K": null, "curie_weiss_temperature_K": 2.6, "model_keeps_the_order": false, "magnon_bandwidth_meV": null, "mean_spins_with_what_they_induce_μB": {"Ag": 1.0}, "chief_couplings": [{"pair": "Ag–Ag", "distance_Å": 4.03, "neighbours": 2, "J_meV": 0.4}, {"pair": "Ag–Ag", "distance_Å": 5.76, "neighbours": 2, "J_meV": 0.02}, {"pair": "Ag–Ag", "distance_Å": 6.82, "neighbours": 2, "J_meV": -0.08}, {"pair": "Ag–Ag", "distance_Å": 7.91, "neighbours": 2, "J_meV": -0.01}]}, "structure": {"cell": {"a": 4.028, "b": 5.762, "c": 7.907, "alpha": 86.18, "beta": 89.67, "gamma": 86.34}, "sites": [["Ag", "1a", 0, 0, 0], ["Ba", "1b", 0, 0, 0.5], ["Ca", "2i", 0.496, 0.4886, 0.7598], ["F", "2i", 0.0223, 0.3209, 0.2523], ["F", "2i", 0.0454, 0.2173, 0.7811], ["F", "2i", 0.4326, 0.7518, 0.9845], ["F", "2i", 0.5096, 0.7209, 0.4843]], "relaxed_in": "r²SCAN", "starting_structure": "a calculated one from the Alexandria database"}, "ground_state": {"method": "r²SCAN", "program": "dft", "energy_above_hull_meV_per_atom": 68, "magnetic_order": "ferromagnetic", "kind_of_order_is_decided_in_this_method": false}, "notes_on_the_results": {"notes": ["They are fitted to E = −Σ J e·e over pairs of unit vectors, so a positive J favours parallel spins. There are 4 couplings, out to 7.9 Å, which take in those of longer bonds. The fit has no separate term for one bond within that reach, at 7.24 Å, so its coupling is either missing or taken in by others. The fit misses the energies by 0.00 meV per spin, where those energies span 0.98 meV per spin. Divalent silver is like divalent copper, for which KCuF₃ came out over four times too warm, and it has hardly been tested here. One of the orders lies 0.13 meV per spin below the calculated order.", "All of one atom's couplings add up to: Ag +0.68 meV.", "Cooled in UppASD, the model ends in another collinear order, 0.13 meV per spin below this order. That gain is 28.2% of the cooled state's energy. In that state the Ag–Ag pairs at 5.76 Å that are parallel in this order have a mean cosine of −1.00, and the Ag–Ag pairs at 6.82 Å that are parallel in this order have a mean cosine of −1.00.", "In a classical Monte Carlo (UppASD) the cooled state orders at 1.5 K, against 3.6 K in mean field. Since that state isn't the collinear order that was calculated, neither of its temperatures is given as a value.", "The remaining notes are on the crystal's structure and ground state.", "The magnetic order is undecided, since the lowest states are too close to rank with confidence.", "The gap depends on the order: in r²SCAN and on the same k-points, another state, with opposed spins and no net moment, has a gap that is 0.08 eV wider.", "Without a U, the gap in r²SCAN of a compound with moments on an open d shell can be several times too narrow."]}, "run_times": {"this_property": ["r²SCAN single point, 14 runs (24 atoms, spin-polarised): from 8 s (24 k-points) to 16 s (36 k-points) on 16 vCPUs (AMD EPYC), summing to 2.5 min.", "UppASD, classical Heisenberg Monte Carlo temperature scan with the model's ground state (1 spin and 4 couplings per cell, supercells of some thousands of spins): 38 s on 16 vCPUs (AMD EPYC).", "Together these used 50 vCPU-minutes."]}}